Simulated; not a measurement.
{"material": "amorphous In₃₈Al₂₉Sn₁₇Ga₁₆ oxide", "nominal_atomic_percent": {"Al": 11.22, "Ga": 6.19, "In": 14.7, "O": 61.32, "Sn": 6.58}, "how_its_cells_were_made": "The learned potential PET-MAD-S 1.6 cooled 6 melts of about 100 atoms (starting temperature 3200 to 3800 K) at 70 to 83 K/ps, with its pressure corrected to DFT's, to 45% of their starting temperature, and then to 300 K in a few ps. VASP, in r²SCAN+rVV10 without spin, then relaxed each glass's atoms and volume at 0 K. Springs kept the hot anions from pairing. So fast a quench leaves more disorder than a real glass has, and the composition may really crystallise or unmix.", "cells": 6, "density": {"method": "The volume that VASP's r²SCAN+rVV10 gave after the learned potential's quench.", "known_error": "It was 4% from the measured density (root mean square) in 45 oxide glasses and dense films.", "g_per_cm3": 5.72}, "thermal_conductivity": {"method": "Calculated by the harmonic theory of Allen and Feldman, in r²SCAN+rVV10 without spin, by our plane-wave PAW DFT code. That relaxed each cell's atoms again at its volume, to 0.003 eV/Å, and found its force constants by perturbation theory, at 500 eV and Γ. They were interpolated to 4×4×4 wavevectors, with the long-ranged forces of the Born charges. A mode's diffusivity sums its couplings to the others by the heat flux, and we gave that sum's delta function a Gaussian's standard deviation of 1.2 meV, which is four spacings of the lower half of the modes. The modes have Bose–Einstein statistics, and the structure is frozen at every temperature. Anharmonicity, the long free paths of sound waves, any electrons' heat and a film's interfaces are left out.", "known_error": "It usually reads low, and it failed its check on films. For about 55 bulk oxide glasses at room temperature, it gave a median 0.8 of the measured value, and 0.65 to 1.1 for eight in ten. About a quarter of those were measured as diffusivities, which we multiplied by our own heat capacities. For 19 oxide and nitride films the median was 0.8 too, but that range was 0.5 to 1.6, and it predicted the changes between one laboratory's films no better than assuming none. In–Zn and In–Ga–Zn oxides read 0.45 to 0.75, and no oxide of Hf or Zr could be checked. Other temperatures are nearly unchecked, and the cold values can be much lower still, as Si₃N₄'s was at 100 K.", "numerical_tests": "In tests on three to fourteen oxide cells each, other k-points, a higher cutoff or HSE06 moved the value at 300 K by under 2%. Twice the atoms moved Al₂O₃'s by 2%, and SiO₂'s by −1 ± 8%. VASP's force constants, with our own sum, agreed within 3% in two cells.", "at_300_k_w_per_m_k": 0.817, "its_standard_error_over_the_cells": 0.01, "by_cell_at_300_k_w_per_m_k": {"1": 0.796, "2": 0.812, "3": 0.887, "4": 0.812, "5": 0.801, "6": 0.793}, "thermal_diffusivity_at_300_k_mm2_per_s": 0.326, "by_temperature_w_per_m_k": {"100 K": 0.416, "150 K": 0.569, "200 K": 0.68, "250 K": 0.76, "300 K": 0.817, "400 K": 0.888, "500 K": 0.928, "600 K": 0.952}}, "minimum_thermal_conductivity": {"method": "Cahill and Pohl's formula, for comparison, with the speeds of sound from Voigt's averages of VASP's r²SCAN+rVV10 elastic constants. For those a learned potential proposed how the ions follow a strain.", "known_error": "For about 75 oxides and nitrides, the value at 300 K was a median 1.0 times the measured one, and 0.7 to 1.6 for eight in ten. Such cells' Young's moduli average about a fifth under the measured ones, so the speeds are probably a tenth low.", "longitudinal_and_transverse_speeds_km_per_s": [5.73, 2.94], "at_300_k_w_per_m_k": 1.1, "at_high_temperature_w_per_m_k": 1.2}, "thermodynamics": {"method": "Our harmonic sums over the same r²SCAN+rVV10 modes of our DFT code, at constant volume.", "known_error": "They weren't checked against measurements. They leave out anharmonicity, expansion, the glass transition and the configurational entropy.", "heat_capacity_j_per_g_k": {"100 K": 0.174, "150 K": 0.265, "200 K": 0.339, "250 K": 0.396, "300 K": 0.439, "400 K": 0.494, "500 K": 0.526, "600 K": 0.545}, "vibrational_entropy_at_300_k_j_per_k_and_mole_of_atoms": 18.7, "zero_point_energy_mev_per_atom": 72.1}, "vibrations": {"method": "Our sums over the same harmonic r²SCAN+rVV10 modes and Allen–Feldman diffusivities of our DFT code, with the cells pooled. A participation ratio is 1 where all atoms share a mode's energy equally.", "known_error": "They weren't checked against measurements. In four cells of various glasses, VASP's wavenumbers agreed within about 5 cm⁻¹ (root mean square). So small a cell describes the lowest band poorly, and overstates a localised mode's participation ratio.", "columns": ["per cent of the modes", "their mean diffusivity in mm²/s", "per cent of the conductivity at 300 K", "their mean participation ratio at Γ", "per cent of the infrared intensity at Γ, by the Born charges of every cell"], "by_wavenumber_per_cm": {"0 to 50": [1.2, 1.07, 5.2, 0.16, 0.2], "50 to 100": [6.8, 0.517, 14.5, 0.21, 0.9], "100 to 150": [9.2, 0.434, 16.1, 0.28, 2.0], "150 to 200": [8.8, 0.381, 13.2, 0.35, 3.6], "200 to 250": [8.1, 0.315, 9.7, 0.39, 4.7], "250 to 300": [7.6, 0.282, 7.7, 0.4, 6.8], "300 to 350": [6.8, 0.267, 6.2, 0.38, 7.0], "350 to 400": [6.7, 0.245, 5.3, 0.36, 6.6], "400 to 450": [6.1, 0.245, 4.4, 0.33, 8.6], "450 to 500": [6.0, 0.25, 4.1, 0.31, 10.9], "500 to 550": [6.2, 0.25, 3.9, 0.29, 10.6], "550 to 600": [5.6, 0.24, 3.1, 0.28, 9.8], "600 to 650": [5.6, 0.209, 2.4, 0.23, 8.4], "650 to 700": [4.6, 0.194, 1.7, 0.21, 6.2], "700 to 750": [4.4, 0.179, 1.3, 0.17, 5.6], "750 to 800": [3.1, 0.152, 0.7, 0.13, 3.1], "800 to 850": [2.1, 0.098, 0.3, 0.07, 3.3], "850 to 900": [1.0, 0.079, 0.1, 0.05, 1.4], "900 to 950": [0.2, 0.047, 0.0, 0.03, 0.4], "950 to 1000": [0.1, 0.005, 0.0, 0.02, 0.1]}}, "dielectric_response": {"method": "Perturbation theory in r²SCAN+rVV10 by our DFT code, on a shifted 2×2×2 mesh, with the ions' part from the harmonic modes at Γ. One soft mode can dominate that part in a cell, so these are medians over every cell.", "known_error": "These weren't themselves checked against measurements. In 356 oxide cells both constants were a median 2% above those of a method in VASP, whose static constant erred by about 25% against measured oxides. That one was 1.6 to 1.8 times too high for five of nine films with much La or Zr, and only 0.4 to 0.6 of the four highest measured constants, those of Nb₂O₅, SrTa₂O₆, LaLuO₃ and a bismuth borate.", "electronic_dielectric_constant": 3.84, "static_dielectric_constant": 13.8, "mean_born_charges_e": {"Al": 2.87, "Ga": 2.96, "In": 3.26, "O": -2.03, "Sn": 3.99}}, "run_times": ["r²SCAN+rVV10 relaxation, perturbation theory with a field and Allen–Feldman sums in our DFT code, 6 runs (98 to 101 atoms): 443 to 598 s each on 16 vCPUs (AMD EPYC)."]}